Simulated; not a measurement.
{"formula": "TbN", "space_group": "Fm-3m", "property": "relaxed structure and ground state", "method": {"name": "MS2", "program": "VASP 6.6.1", "in_general": "The crystal is relaxed with density functional theory in VASP, a plane-wave PAW code, using MS2, a meta-GGA functional, with spin. DFT starts from a learned potential's guess (PET-MAD or PET-OMat) where that lies near the starting structure, and from the starting structure too where the guess goes far. A few collinear magnetic orders are tried wherever a moment survives, and the relaxation keeps the starting symmetry unless such an order lowers it. All this is at 0 K, for perfectly ordered crystals, without zero-point energy, spin–orbit coupling, a Hubbard U or long-range dispersion forces. VASP gives the energies, forces and stresses, and our own optimiser moves the atoms and the cell, with the stress corrected for the finite cutoff. In our tests, runs on one structure settled in states up to 0.17 eV per atom apart, and volumes were up to 8% too small.", "caveats": ["Holding 4f in the core can leave false steps in formation energy against La and Lu, which keep it in the valence. We haven't measured them in MS2. A frozen 4f shell overstates the lanthanides' contraction. In our r²SCAN tests against measured cells, insulators' volumes were typically 2% too large with Pr or Nd and 1 to 2% too small with Dy to Tm, against 0.5% too large with Y, La or Lu.", "Our PAW files hold the 4f electrons of Tb in the core, as those of a trivalent ion, so its 4f moments and levels are left out unless a method treats that shell by name."]}, "notes": ["Tb is calculated as trivalent, with its 4f electrons held in the core, so their moment and levels are left out.", "Holding 4f in the core can leave false steps in formation energy against La and Lu, which keep it in the valence. We haven't measured them in MS2. A frozen 4f shell overstates the lanthanides' contraction. In our r²SCAN tests against measured cells, insulators' volumes were typically 2% too large with Pr or Nd and 1 to 2% too small with Dy to Tm, against 0.5% too large with Y, La or Lu."], "values": {"volume_Å3_per_atom": 14.67, "density_g_per_cm3": 9.79, "formation_energy_eV_per_atom": -1.727, "band_gap_eV": 0.0, "magnetic_order_without_4f_moments": "none"}, "structure": {"cell": {"a": 4.896}, "sites": [["Tb", "4a", 0, 0, 0], ["N", "4b", 0.5, 0.5, 0.5]], "relaxed_in": "MS2", "starting_structure": "a measured one from the Crystallography Open Database", "before_relaxation": {"space_group": "Fm-3m", "cell": {"a": 4.933}, "sites": [["Tb", "4a", 0, 0, 0], ["N", "4b", 0.5, 0.5, 0.5]]}}, "measured": ["Measured at an unlisted temperature: a = 4.933 Å (Wyckoff, Crystal Structures, volume 1, 1963; COD 9008735). The relaxed volume is 2.2% smaller."], "notes_on_the_results": {"notes": ["Relaxed TbN: space group Fm-3m, 2 atoms in the primitive cell, 14.67 Å³ per atom, 9.79 g/cm³", "Neighbours: Tb has 6 N at 2.45 Å and 12 Tb at 3.46 Å [TbN₆ octahedron]. N has 6 Tb at 2.45 Å.", "Formation energy: −1.727 eV per atom, from hcp Tb (space group P6_3/mmc) and N₂ molecules.", "Magnetism: no moments. No lower state came from starting with parallel spins. Tb's 4f moment is left out, since its 4f electrons are held in the core.", "Band gap (MS2): none, or under 0.05 eV, as the valence and conduction bands touch or nearly do. They are at most 0.02 eV apart, and the search goes no further. The density of states at the Fermi level, averaged over about 0.1 eV, is under 0.02 per eV per atom."]}, "run_times": {"this_calculation": ["VASP, MS2 single point, 3 runs (2 atoms, light settings): from 14 s (11×11×11 k-mesh) to 25 s (11×11×11 k-mesh, spin-polarised) on 4 vCPUs (AMD EPYC), summing to 56 s.", "The learned potential PET-OMat, finite-difference Hessian to precondition DFT's relaxation, 2 runs (2 atoms): 8 to 9 s each on 4 vCPUs (Intel Xeon).", "VASP, MS2 relaxation, 2 runs (2 atoms, 3 steps): 44 s (12×12×12 k-mesh) and 65 s (15×15×15 k-mesh) on 4 vCPUs (AMD EPYC).", "VASP, MS2 single point with band energies (2 atoms, 11×11×11 k-mesh, bands at 545 k-points): 2.0 min on 4 vCPUs (AMD EPYC).", "Together these used 20 vCPU-minutes."]}}